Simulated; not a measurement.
{"formula": "BaLaPd4Sn2", "space_group": "P-6m2", "property": "relaxed structure and formation energy", "method": {"name": "r²SCAN", "program": "dft", "known_error": "On alloys and other crystals with few anions or none in our tests, it missed measured formation enthalpies by 0.05 eV per atom and volumes by 1.5% on average. Its competing phases and elements may have used any of our builds. Put on one zero, their energies agreed within 0.13 meV per atom in nine of ten, but about one magnetic run in fifty ended in another state."}, "notes": ["A learned potential took the relaxation's first steps, and DFT finished it. No distortion of lower symmetry was looked for, except any that an order of spins or orbitals brings, so the crystal may be unstable against one.", "The values with spin–orbit coupling rest on a further run, with no atom moved. All the others leave it out.", "The hull is built from a list of measured and predicted phases of these elements, in the same method. Most of those were relaxed by a learned potential and then loosely by DFT, which in a few left the potential's cell as it was.", "In our tests the cohesive energies of 22 transition metals missed by 0.4 eV per atom on average, and a compound carries its elements' errors in proportion.", "The states at the Fermi level are averaged over about 0.1 eV.", "A label such as Pd1 counts that element's sites, in the structure's order.", "Our list of phases has no other structure of this formula, so none was compared.", "r²SCAN puts grey tin, the reference for Sn, about 0.1 eV per atom too far below white tin, the metal (against the real difference in Mehl et al., arXiv:2010.07168). So a metal's formation energy can be about 0.1 eV too high for each Sn atom, as our fit to measured intermetallics also finds, with a wide scatter. That changes its energy above the hull only where elemental Sn is a competing phase."], "structure": {"cell": {"a": 4.636, "c": 10.417}, "sites": [["Ba", "1a", 0, 0, 0], ["La", "1d", "1/3", "2/3", 0.5], ["Pd", "2g", 0, 0, 0.3218], ["Pd", "2h", "1/3", "2/3", 0.216], ["Sn", "2i", "2/3", "1/3", 0.2648]], "relaxed_in": "r²SCAN", "before_relaxation": {"source": "a calculated one from the Open Quantum Materials Database", "space_group": "P-6m2", "cell": {"a": 4.66, "c": 10.282}, "sites": [["Ba", "1a", 0, 0, 0], ["La", "1d", "1/3", "2/3", 0.5], ["Pd", "2g", 0, 0, 0.3304], ["Pd", "2h", "1/3", "2/3", 0.2118], ["Sn", "2i", "2/3", "1/3", 0.2671]]}}, "values": {"formation_energy_eV_per_atom": -0.792, "energy_above_hull_meV_per_atom": 38, "cohesive_energy_eV_per_atom": 4.4, "band_gap_eV": 0.0, "states_at_fermi_level_per_eV_per_atom": 0.62, "unenhanced_sommerfeld_coefficient_mJ_per_K2_per_mol_of_atoms": 1.46, "density_g_per_cm3": 8.05, "volume_Å3_per_atom": 24.23, "magnetic_order": "none", "formation_energy_with_spin_orbit_eV_per_atom": -0.79, "band_gap_with_spin_orbit_eV": 0.0, "states_at_fermi_level_with_spin_orbit_per_eV_per_atom": 0.62, "dimensions_of_bonding": 3, "is_polar": false, "nearest_neighbours_Å": {"Pd–Sn": 2.72, "La–Pd": 2.96, "Ba–Pd": 3.35}, "neighbours": {"Ba": "8 Pd (2 at 3.35 and 6 at 3.50 Å) and 6 Sn at 3.84 Å", "La": "8 Pd (2 at 2.96 and 6 at 3.26 Å) and 6 Sn at 3.63 Å", "Pd1": "3 Sn at 2.74 Å, 3 Pd at 2.89 Å, 3 La at 3.26 Å and 1 Ba at 3.35 Å", "Pd2": "3 Sn at 2.72 Å, 3 Pd at 2.89 Å, 1 La at 2.96 Å and 3 Ba at 3.50 Å", "Sn": "6 Pd (3 at 2.72 and 3 at 2.74 Å), 3 La at 3.63 Å and 3 Ba at 3.84 Å [distorted icosahedron]"}, "lowest_mixture_of_other_formulas": [{"formula": "BaPdSn", "space_group": "P2_1/c", "share_of_atoms": 0.375, "formation_energy_eV_per_atom": -0.83, "structure_is_from": "OQMD"}, {"formula": "LaPd3Sn2", "space_group": "Pnma", "share_of_atoms": 0.321, "formation_energy_eV_per_atom": -0.813, "structure_is_by_analogy": true}, {"formula": "La4Pd12Sn", "space_group": "Im-3m", "share_of_atoms": 0.304, "formation_energy_eV_per_atom": -0.85, "structure_is_from": "Alexandria"}], "energy_above_that_mixture_meV_per_atom": 38}, "notes_on_the_results": {"notes": ["The formation energy is relative to bcc Ba, double hcp La, fcc Pd (ferromagnetic in r²SCAN, unlike the real metal; the moments lower that metal by about 10 meV per Pd atom) and grey Sn.", "No lower state came from starting with parallel spins."]}, "run_times": {"relaxation_and_ground_state": ["The learned potential PET-MAD, first guess at the structure, which DFT may not use (8 atoms): 13 s on 4 vCPUs (AMD EPYC).", "r²SCAN single point, 5 runs (8 atoms): from 14 s (256 k-points, light settings) to 26 s (256 k-points, spin-polarised, light settings) on 4 vCPUs (AMD EPYC), summing to 1.7 min.", "r²SCAN relaxation (8 atoms, 256 k-points, 6 steps): 31 s on 4 vCPUs (AMD EPYC).", "r²SCAN relaxation (8 atoms, 605 k-points, 4 steps): 12 s on 16 vCPUs (AMD EPYC).", "r²SCAN single point with band energies (8 atoms, 324 k-points, bands at 114 k-points): 35 s on 4 vCPUs (AMD EPYC).", "r²SCAN single point with density of states (8 atoms, 147 k-points, 1,176-point k-mesh for the density of states): 31 s on 4 vCPUs (AMD EPYC).", "r²SCAN+SOC single point with density of states (8 atoms, 147 k-points, 1,176-point k-mesh for the density of states): 22 s on 16 vCPUs (AMD EPYC).", "Together these used 23 vCPU-minutes."]}}